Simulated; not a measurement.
{"formula": "CoPd2", "space_group": "C2/m", "property": "relaxed structure and formation energy", "method": {"name": "r²SCAN", "program": "dft", "known_error": "On magnetic metals in our tests, it missed measured formation enthalpies by 0.08 eV per atom and volumes by 2% on average. Its competing phases and elements may have used one too. Put on one zero, their energies agreed within 0.13 meV per atom in nine of ten, but about one magnetic run in fifty ended in another state."}, "notes": ["A learned potential took the relaxation's first steps, and DFT finished it. No distortion of lower symmetry was looked for, except any that an order of spins or orbitals brings, so the crystal may be unstable against one.", "The hull is built from a list of measured and predicted phases of these elements, in the same method. Most of those were relaxed by a learned potential and then loosely by DFT, which in a few left the potential's cell as it was.", "In our tests the cohesive energies of 22 transition metals missed by 0.4 eV per atom on average, and a compound carries its elements' errors in proportion.", "The states at the Fermi level are averaged over about 0.1 eV.", "A label such as Pd1 counts that element's sites, in the structure's order.", "The formation energy is relative to ferromagnetic fcc Co (lower in r²SCAN than its usual form) and fcc Pd (ferromagnetic in r²SCAN, unlike the real metal; the moments lower it by about 10 meV per atom).", "r²SCAN puts the magnetic metals Cr, Fe and Co too low in energy beside many of their compounds, so one that has been made can seem unstable, most of all where that element is among its competing phases. In our tests, the formation energies of CoSb, Co₂P, Zr₂Co, HfCo₂, FeGe, FeSi and Cr₃Si lay about 0.1 to 0.2 eV per atom above measured ones, but those of Pt's alloys with Cr or Fe (CrPt₃, FePt, FePt₃ and Fe₃Pt) lay about as far below.", "r²SCAN can give a metal moments that are too large, or that the real one lacks, and can choose the wrong order."], "values": {"formation_energy_eV_per_atom": 0.005, "energy_above_hull_meV_per_atom": 30, "cohesive_energy_eV_per_atom": 4.3, "band_gap_eV": 0.0, "states_at_fermi_level_per_eV_per_atom": 0.71, "unenhanced_sommerfeld_coefficient_mJ_per_K2_per_mol_of_atoms": 1.67, "density_g_per_cm3": 10.86, "volume_Å3_per_atom": 13.85, "magnetic_order": "ferromagnetic", "kind_of_order_is_decided_in_this_method": true, "net_moment_μB_per_formula_unit": 2.73, "dimensions_of_bonding": 3, "is_polar": false, "nearest_neighbours_Å": {"Co–Co": 2.42, "Co–Pd": 2.54}, "neighbours": {"Co": "4 Co (2 at 2.42 and 2 at 2.74 Å) and 7 Pd (1 at 2.54, 2 at 2.60 and 4 at 2.61 Å)", "Pd1": "3 Co (1 at 2.54 and 2 at 2.61 Å) and 9 Pd at 2.74 to 2.84 Å [anticuboctahedron]", "Pd2": "4 Co (2 at 2.60 and 2 at 2.61 Å) and 9 Pd at 2.74 to 3.19 Å"}, "lowest_mixture_of_other_formulas": [{"formula": "CoPd3", "space_group": "P4/mmm", "share_of_atoms": 0.889, "formation_energy_eV_per_atom": -0.019, "structure_is_from": "Alexandria"}, {"formula": "Co", "share_of_atoms": 0.111}], "energy_above_that_mixture_meV_per_atom": 21}, "structure": {"cell": {"a": 10.216, "b": 2.736, "c": 6.204, "beta": 106.54}, "sites": [["Co", "4i", 0.1592, 0, 0.0309], ["Pd", "4i", 0.1846, 0, 0.6347], ["Pd", "4i", 0.4736, 0, 0.741]], "relaxed_in": "r²SCAN", "before_relaxation": {"source": "a calculated one from the Alexandria database", "space_group": "C2/m", "cell": {"a": 10.294, "b": 2.724, "c": 6.29, "beta": 106.15}, "sites": [["Co", "4i", 0.1556, 0, 0.0272], ["Pd", "4i", 0.188, 0, 0.6396], ["Pd", "4i", 0.4722, 0, 0.7335]]}}, "notes_on_the_results": {"notes": ["The crystal lies 30 meV per atom above another structure of this formula, one from Alexandria in space group I4/mmm. That structure has a formation energy of −0.025 eV per atom and 13.8 Å³ per atom, and is listed with 3 atoms in its primitive cell. On its own mesh of k-points, that structure's gap is zero in r²SCAN."]}, "run_times": {"relaxation_and_ground_state": ["The learned potential PET-OMat, first guess at the structure, which DFT may not use (6 atoms): 12 s on 4 vCPUs (Intel Xeon).", "r²SCAN single point, 6 runs (6 atoms): from 15 s (540 k-points, light settings) to 37 s (540 k-points, spin-polarised, light settings) on 4 vCPUs (AMD EPYC), summing to 2.6 min.", "r²SCAN single point, 18 runs (spin-polarised): from 11 s (6 atoms, 648 k-points, light settings) to 2.1 min (24 atoms, 320 k-points) on 16 vCPUs (AMD EPYC), summing to 9.7 min.", "r²SCAN relaxation, 4 runs (spin-polarised): from 19 s (6 atoms, 480 k-points, 6 steps) to 1.7 min (12 atoms, 576 k-points, 6 steps) on 16 vCPUs (AMD EPYC), summing to 3.9 min.", "r²SCAN single point with band energies, 2 runs (6 atoms, 1,280 k-points, bands at 363 k-points, spin-polarised): 25 to 26 s each on 16 vCPUs (AMD EPYC).", "Together these used 4.0 vCPU-hours."]}}